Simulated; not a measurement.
{"formula": "NaTl2RuF6", "space_group": "Fm-3m", "property": "effective masses", "method": {"name": "r²SCAN without spin–orbit coupling or phonons, as the bare bands' conductivity masses, averaged over each edge's carriers at 300 K", "program": "The DFT code and BoltzTraP2 26.3.1"}, "notes": ["The distance to the next band is the least at one k-point, among the states within 0.1 eV of the edge.", "The masses are averaged over magnetic domains.", "Spin–orbit coupling on its heavy atoms can change the masses markedly.", "The moments are held in their order, which a real crystal may have lost at 300 K. Another order, even of nearly the same energy, can halve or double a heavy mass.", "Values are capped at 50 mₑ. A heavier mass is only rough, and the interpolation's noise can make it far too light.", "The remaining notes are on the crystal's structure and ground state.", "The magnetic orders were compared without spin–orbit coupling, which is strong on Ru, and can change which is lowest.", "r²SCAN can choose the wrong magnetic order, or give one to a crystal that really has none."], "caution": "Some of these results are doubtful; see the notes after them.", "structure": {"cell": {"a": 8.513}, "sites": [["Na", "4a", 0, 0, 0], ["Tl", "8c", 0.25, 0.25, 0.25], ["Ru", "4b", 0.5, 0.5, 0.5], ["F", "24e", 0.2645, 0, 0]], "relaxed_in": "r²SCAN", "starting_structure": "a calculated one from the Alexandria database"}, "values": {"electron_mass_mₑ": "over 50", "electron_density_of_states_mass_mₑ": 27, "effective_density_of_conduction_states_at_300_K_per_cm3": 3.6e+21, "distance_to_the_next_conduction_band_of_its_spin_eV": 0.96, "hole_mass_mₑ": 20, "hole_density_of_states_mass_mₑ": 14, "effective_density_of_valence_states_at_300_K_per_cm3": 1.3e+21, "distance_to_the_next_valence_band_of_its_spin_eV": 0.0}, "ground_state": {"method": "r²SCAN", "program": "dft", "energy_above_hull_meV_per_atom": 0, "magnetic_order": "antiferromagnetic", "kind_of_order_is_decided_in_this_method": false}, "notes_on_the_results": {"notes": ["Electrons: 220 mₑ in all directions. Their density-of-states mass, with all bands and valleys, is 27.2 mₑ. At the edge's own wavevector, the next band of its spin lies 1.64 eV higher. Among the states within 0.1 eV of the edge, that vertical distance falls to about 0.96 eV.", "The gap of these bands, 0.84 eV, is well under HSE06's, 2.69, so their edges may be other states than the real ones, or have other shapes.", "The magnetic cell is twice as large as the crystal's primitive cell. That folds the bands, so the next band can be the same one, brought from another wavevector.", "The remaining notes are on the crystal's structure and ground state.", "The magnetic order is undecided, since the lowest states are too close to rank with confidence.", "A distortion to a lower symmetry strains the crystal by up to 1.3% and shifts atoms by up to 0.02 Å, which is averaged out in the structure that is given.", "Without a U, the gap in r²SCAN of a compound with moments on an open d shell can be several times too narrow."], "on_the_method": {"known_error": "We have no test on magnets or on bands as narrow as its electrons' and holes', whose masses depend strongly on the functional, and whose real carriers often hop as small polarons."}}, "run_times": {"this_property": ["r²SCAN single point with band energies, 5 runs (20 atoms, 144 k-points, spin-polarised): from 20 s (bands at 42 k-points) to 2.0 min (bands at 320 k-points) on 16 vCPUs (Intel Xeon), summing to 4.4 min.", "BoltzTraP2, band interpolation and Boltzmann transport (20 atoms, 10 bands, 76 irreducible k-points): 3 s on 4 vCPUs (AMD EPYC).", "Together these used 70 vCPU-minutes."]}}